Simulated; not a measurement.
{"formula": "BaGaTeO6", "space_group": "P-31c", "property": "Bader charges", "method": {"name": "r²SCAN, with Bader's analysis of the density", "program": "our DFT code", "known_error": "In our tests on over 100 crystals, our DFT code's and VASP's mean charges of an element differed by 0.01 e in the median, and by about 0.3 e at most, in perchlorates, where our DFT code's match a calculation with all the electrons."}, "notes": ["A Bader charge is not an oxidation state: in a salt it's usually smaller, and in an alloy it also counts how the atoms share the space.", "Our own script averages the atoms' charges, and gives any maximum of the density on a bond between two like atoms of a non-metal or metalloid to those atoms.", "Electrons between the atoms, as in an electride, count as an atom's unless the density has a maximum there.", "The values leave out spin–orbit coupling.", "The remaining notes are on the crystal's structure and ground state.", "Without a U, r²SCAN can turn an insulating oxide or halide with moments into a metal.", "r²SCAN can give a metal moments that are too large, or that the real one lacks, and can choose the wrong order."], "structure": {"cell": {"a": 5.228, "c": 11.429}, "sites": [["Ba", "2b", 0, 0, 0], ["Ga", "2c", "1/3", "2/3", 0.25], ["Te", "2d", "2/3", "1/3", 0.25], ["O", "12i", 0.0078, 0.3928, 0.6543]], "relaxed_in": "r²SCAN", "starting_structure": "a calculated one from the Alexandria database"}, "values": {"mean_charges_e": {"Ba": 1.71, "Ga": 2.01, "Te": 3.43, "O": -1.19}, "mean_basin_volumes_Å3": {"Ba": 25.6, "Ga": 7.1, "Te": 8.6, "O": 15.6}}, "ground_state": {"method": "r²SCAN", "program": "our DFT code", "energy_above_hull_meV_per_atom": 118, "magnetic_order": "ferromagnetic", "kind_of_order_is_decided_in_this_method": false}, "run_times": {"this_property": ["Our DFT code, r²SCAN single point with Bader charges (18 atoms, 500 k-points, spin-polarised): 41 s on 16 vCPUs (AMD EPYC)."]}}